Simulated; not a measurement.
{"formula": "K3La(PO4)2", "space_group": "P2_1/m", "property": "large polarons", "method": {"name": "r²SCAN, by Fröhlich's model and Feynman's solution of it, from the band masses, the Born charges and the vibrations at Γ", "program": "dft", "known_error": "In our tests on six simple semiconductors and halides, the electrons' coupling lay within 20% of the value that follows from measurements in five (listed by Devreese, arXiv:cond-mat/0004497) and was half of it in CuCl (whose measured phonon we took from memory), and holes, edges of d or f bands and compounds of Pb, Bi or Po weren't tested."}, "notes": ["Masses are in electron masses, at the polar phonons' energy from each band edge, and α is the Fröhlich coupling. The model leaves out short-range forces, which can trap a carrier whatever its α.", "Here k is in the reciprocal vectors of the cell that is given.", "The remaining notes are on the crystal's structure and ground state.", "The gap in r²SCAN is typically 20 to 30% too narrow, by our tests."], "caution": "Some of these results are doubtful; see the notes after them.", "structure": {"cell": {"a": 7.483, "b": 5.66, "c": 9.66, "beta": 90.86}, "sites": [["K", "2e", 0.0095, 0.25, 0.1898], ["K", "2e", 0.3003, 0.25, 0.9165], ["K", "2e", 0.8614, 0.25, 0.5956], ["La", "2e", 0.5081, 0.25, 0.2931], ["P", "2e", 0.2971, 0.25, 0.5749], ["P", "2e", 0.7394, 0.25, 0.9153], ["O", "2e", 0.2149, 0.25, 0.4268], ["O", "2e", 0.5027, 0.25, 0.5609], ["O", "2e", 0.6827, 0.25, 0.0689], ["O", "2e", 0.9419, 0.25, 0.9013], ["O", "4f", 0.2376, 0.0268, 0.6536], ["O", "4f", 0.3403, 0.5275, 0.1566]], "relaxed_in": "r²SCAN", "starting_structure": "a calculated one from the Materials Project"}, "values": {"electron_frohlich_coupling": null, "electron_polaron_binding_meV": null, "electron_polaron_mass_m_e": null, "hole_frohlich_coupling": null, "hole_polaron_binding_meV": null, "hole_polaron_mass_m_e": null, "mean_longitudinal_polar_phonon_meV": null}, "ground_state": {"method": "r²SCAN", "program": "dft", "energy_above_hull_meV_per_atom": 0, "magnetic_order": "none"}, "notes_on_the_results": {"notes": ["A vibration at Γ is imaginary, at 52i cm⁻¹, so the crystal would distort. That vibration's kinetic energy is 72% O and 15% La.", "ε∞ is 2.74. What follows is for the undistorted crystal, and leaves out any vibration that stays imaginary with the long wave's own field. By the others, 1/ε∞ − 1/ε₀, as a mean over directions, is 0.254. The longitudinal polar modes that screen most lie between 33 and 137 meV. One mean stands for them only roughly. Of all this, only ε∞ counts as a value.", "Electrons, at the zone-boundary point k = (0.5, 0, 0): their bands are flat in some direction, so they have no mass, and the model doesn't apply.", "Holes, at a point near k = (0, 0.43, 0.5): the conductivity mass is 8.1, and α uses ⟨√m⟩² = 9.8, over 2 bands. Summed over the polar modes, α is 14.06, and with a mean phonon of 49 meV the length √(ħ/2mω) is 2.8 Å. The polaron is bound by 1170 meV, and its mass is 15000. With the band's anisotropy, the coupling is taken to add to the polaron's mass as α = 18.24 would in a round band. The bands' mixing, which is left out, would make the polaron heavier. By direction and band, the masses run from about 2.6 to 57 or more, so one mass stands for them only roughly. The polaron's binding and mass are unsure, since so strongly coupled a carrier may well trap itself and hop, which a large polaron's model doesn't describe. None of these numbers for the holes counts as a value, since the crystal would distort, and since in r²SCAN another valley at a point near k = (0.29, 0, −0.03), or a flat stretch of the band, lies within 0.05 eV of their edge, and the model leaves that out."]}, "run_times": {"this_property": ["r²SCAN DFPT Γ-point phonons, permittivity and Born charges with their ground state (28 atoms, 24 k-points, further k-points of its own for the field's response): 1.7 min on 16 vCPUs (Intel Xeon).", "r²SCAN single point with band energies, 4 runs (28 atoms, 24 k-points): from 4 s (bands at 10 k-points) to 25 s (bands at 105 k-points) on 16 vCPUs, summing to 60 s.", "Together these used 43 vCPU-minutes."]}}